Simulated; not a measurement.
{"formula": "V6CrCo", "space_group": "Pm-3", "property": "magnetocrystalline anisotropy and orbital moments", "method": {"name": "r²SCAN with spin–orbit coupling, in the projected form, by second variation, summed by tetrahedra", "program": "dft", "known_error": "On 20 ferromagnetic metals in our tests, given their measured structures and orders, it had the measured easy direction for 16 and the anisotropy constant within a factor of two for 10, but another order can reverse its sign. r²SCAN has no unique form for spins that can tilt. On 60 random magnets with small cells, in the DFT code but with smearing, older PAW data and coarser k-meshes, the spin–orbit part in its multicollinear form, which we trust less, differed from the projected form's by a median of 21%, and had the other sign for 6. In the projected form, second variation came within 10% of self-consistent runs for 56 of the 58 of those that had both."}, "notes": ["The anisotropy is for 0 K, and includes the dipolar energy. We haven't tested the orbital moments against measurements.", "The remaining notes are on the crystal's structure and ground state.", "r²SCAN can give a metal moments that are too large, or that the real one lacks, and can choose the wrong order."], "structure": {"cell": {"a": 4.659}, "sites": [["V", "6f", 0.2519, 0, 0.5], ["Cr", "1a", 0, 0, 0], ["Co", "1b", 0.5, 0.5, 0.5]], "relaxed_in": "r²SCAN", "starting_structure": "a calculated one from the Alexandria database"}, "values": {"anisotropy_constant_MJ_per_m3": 0.021, "anisotropy_energy_meV_per_magnetic_atom": 0.013, "easy_axis": "a", "hard_axis": "b", "direction_is_clear_of_the_k_point_error": true, "orbital_moments_μB": {"spins along a": {"Cr": -0.013}, "spins along c": {"Cr": -0.014}}}, "ground_state": {"method": "r²SCAN", "program": "dft", "energy_above_hull_meV_per_atom": null, "magnetic_order": "antiferromagnetic"}, "notes_on_the_results": {"notes": ["In the calculated order, spins are opposed in 1/3 of the Cr–Cr pairs at 4.66 Å and in 2/3 at 6.59 Å. The real crystal's pattern can be another.", "Spin–orbit coupling is added to the collinear state by second variation. In r²SCAN the spin moments within atomic spheres are V ±0.10, ±0.04 and 0.00; Cr ±1.38 μB.", "The easiest direction is a. Spins along c cost 0.0130 meV per magnetic atom more, and along b, the hardest, 0.0150. The barrier between the first two is K = 0.0206 MJ/m³, to within about 0.0049 from the k-points and how they are summed. The order has less symmetry than the crystal, and this is for the domain whose spins are reversed by the shortest step along c and kept by that along a.", "In meV per magnetic atom, the energy along c less that along a is made of +0.0076 from spin–orbit coupling in second variation with smearing, +0.0009 from removing the smearing and +0.0045 from the dipolar fields between the atoms (without a sample's shape). Half the change in each element's spin–orbit energy is V +0.0040, Cr +0.0022, Co +0.0021. That splits what two elements cause together equally between them, and would add up to the first part if second order were exact.", "Orbital moments are means over a site's atoms, projected on orthogonalised (Löwdin) atomic orbitals, in second variation, and positive where parallel to the atom's spin.", "The dipolar part is summed over the spin density of the run without spin–orbit coupling. It leaves out each atom's field on itself, taking an atom to be all the points that lie nearest to it.", "In its projected form, r²SCAN sees the spin density only along the direction that is being tested, so a tilt of the spins away from that direction has no exchange field.", "The finest k-mesh has 1,728 points. The directions' energies are summed on it by tetrahedra, which have no smearing but converge more slowly with the k-mesh. The density, the spin and orbital moments and the elements' shares have a Gaussian smearing of 0.1 eV. The PAW data and the cutoff, of 561 eV, are the defaults of the DFT code.", "The remaining notes are on the crystal's structure and ground state.", "The energy above the hull isn't given."]}, "run_times": {"this_property": ["r²SCAN single point (16 atoms, 216 k-points, spin-polarised): 37 s on 8 vCPUs (Intel Xeon).", "NumPy and SciPy, dipolar sum over the spin density: 6 s on 8 vCPUs (Intel Xeon).", "r²SCAN single point with force-theorem magnetic anisotropy, continued from the converged state (16 atoms, 216 k-points, 1,728-point k-mesh for the non-self-consistent bands, spin-polarised): 6.8 min on 8 vCPUs (Intel Xeon).", "Together these used 60 vCPU-minutes."]}}